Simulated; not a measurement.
{"formula": "Sc2Ni3Ru", "space_group": "R-3m", "property": "Mössbauer parameters", "of": {"nucleus": "99Ru"}, "method": {"name": "r²SCAN", "program": "dft", "known_error": "In our tests its isomer shifts missed 11 measured ones by 0.06 mm/s on average, of a range of 1.9."}, "notes": ["The parameters are for atoms at rest. Velocities are for the γ ray of 89.4 keV. The coupling is eQVzz, for the excited level's tabulated quadrupole moment Q of +231 mb (Stone, IAEA, INDC(NDS)-0833, 2021).", "The isomer shift is against Ru metal, from the density at the nucleus by a straight line that is fitted to the measured shifts of 11 sites. Four of those are complex ions, which we calculated in salts of our own choice. We haven't compared this nucleus's calculated couplings with measured ones."], "values": {"sites": {"Ru": {"isomer_shift_mm_per_s": 0.18, "quadrupole_coupling_mm_per_s": -0.58, "Vzz_1e21_V_per_m2": -7.51, "asymmetry": 0, "Vzz_axis": "along c"}}}, "structure": {"cell": {"a": 4.842, "c": 12.473}, "sites": [["Sc", "6c", 0, 0, 0.3762], ["Ni", "9d", 0.5, 0, 0.5], ["Ru", "3a", 0, 0, 0]], "relaxed_in": "r²SCAN", "starting_structure": "a calculated one from the Alexandria database"}, "ground_state": {"method": "r²SCAN", "program": "dft", "energy_above_hull_meV_per_atom": 19, "magnetic_order": "none"}, "notes_on_the_results": {"notes": ["By Löwdin's projections, Ru's d orbitals hold 7.62 electrons, and dxy + dx²−y² − (dxz + dyz)/2 − dz² is +0.21, with z along the axis of Vzz. These counts move charge from anions to cations, so they compare only between sites with like neighbours, and to about 0.03 electron. A positive imbalance makes Vzz more positive, but uneven p orbitals, which aren't counted, often outweigh it.", "The remaining notes are on the crystal's structure and ground state.", "Another structure of this formula, one from Alexandria in space group P6_3/mmc, lies 15 meV per atom below the crystal."]}, "run_times": {"this_property": ["r²SCAN single point with electric field gradients (6 atoms, 17×17×17 k-mesh): 13 s on 16 vCPUs (AMD EPYC).", "r²SCAN single point with electric field gradients (6 atoms, 13×13×13 k-mesh): 31 s on 4 vCPUs (Intel Xeon).", "r²SCAN single point (6 atoms, 10×10×10 k-mesh): 24 s on 4 vCPUs (Intel Xeon).", "Together these used 7.1 vCPU-minutes."]}}